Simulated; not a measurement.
{"formula": "Li7Nb8O24", "space_group": "P1", "property": "surface energy and band edges", "of": {"face": "(0 1 0)", "terminations": ["O, with O at 0.23 Å and Nb2O at 0.42 Å beneath it as cut", "O, with O at 0.12 Å and Li at 0.27 Å beneath it as cut"]}, "method": {"name": "r²SCAN on a slab", "program": "dft"}, "notes": ["The cut parts a slightly buckled plane of atoms, and a face that ends in the whole plane can have very different values.", "The cut breaks 10.1 Nb–O (1.85 to 2.16 Å) and 8.1 Li–O (2.01 to 2.43 Å) bonds per nm², for the two new faces together.", "The slab's two sides differ, so its energy and stress are their means, and any pair of numbers is in the order of the terminations.", "The slab is bare and stoichiometric. A learned potential (PET-OMat) chose its cut.", "The remaining notes are on the crystal's structure and ground state.", "Where the moments lie on non-metals, the gap in r²SCAN can be far narrower than a hybrid functional's.", "r²SCAN can choose the wrong magnetic order, or give one to a crystal that really has none."], "caution": "Some of these results are doubtful; see the notes after them.", "structure": {"cell": {"a": 7.524, "b": 9.14, "c": 13.611, "alpha": 90.1, "beta": 75.2, "gamma": 70.89}, "sites": [["Li", "1a", 0, 0, 0], ["Li", "1a", -0.0001, 0.5015, 0.4993], ["Li", "1a", 0.1276, 0.1263, 0.6286], ["Li", "1a", 0.1251, 0.6292, 0.1229], ["Li", "1a", 0.2466, 0.2593, 0.2531], ["Li", "1a", 0.2623, 0.7518, 0.7479], ["Li", "1a", 0.3673, 0.8811, 0.377], ["Li", "1a", 0.3796, 0.3793, 0.8738], ["Li", "1a", 0.4938, 0.0098, -0.0038], ["Li", "1a", 0.4925, 0.5184, 0.502], ["Li", "1a", 0.6269, 0.6227, 0.124], ["Li", "1a", 0.6116, 0.1341, 0.6318], ["Li", "1a", 0.8818, 0.3743, 0.876], ["Li", "1a", 0.8867, 0.878, 0.3785], ["Nb", "1a", 0.0046, 0.8464, 0.5741], ["Nb", "1a", 0.0076, 0.3505, 0.0737], ["Nb", "1a", 0.1353, 0.9804, 0.1966], ["Nb", "1a", 0.1344, 0.4837, 0.6989], ["Nb", "1a", 0.259, 0.1044, 0.821], ["Nb", "1a", 0.2602, 0.6051, 0.3203], ["Nb", "1a", 0.3752, 0.7324, 0.9485], ["Nb", "1a", 0.3729, 0.2353, 0.4558], ["Nb", "1a", 0.5065, 0.3577, 0.0699], ["Nb", "1a", 0.5077, 0.8552, 0.5717], ["Nb", "1a", 0.6429, 0.483, 0.696], ["Nb", "1a", 0.6274, 1.0112, 0.2071], ["Nb", "1a", 0.7582, 0.11, 0.8199], ["Nb", "1a", 0.7558, 0.6201, 0.3174], ["Nb", "1a", 0.8678, 0.2491, 0.4304], ["Nb", "1a", 0.8848, 0.7272, 0.9382], ["O", "1a", 0.0105, 0.6486, 0.6039], ["O", "1a", 0.0363, 0.6748, 0.803], ["O", "1a", 0.0537, 0.205, 0.964], ["O", "1a", 0.0765, 0.2206, 0.1721], ["O", "1a", 0.0816, 0.7471, 0.9988], ["O", "1a", 0.1122, 0.2757, 0.4042], ["O", "1a", 0.1294, 0.7828, 0.2337], ["O", "1a", 0.1414, 0.8034, 0.4328], ["O", "1a", 0.1777, 0.3294, 0.5881], ["O", "1a", 0.1963, 0.3448, 0.7964], ["O", "1a", 0.21, 0.8648, 0.6231], ["O", "1a", 0.2409, 0.3986, 0.0294], ["O", "1a", 0.2554, 0.908, 0.8588], ["O", "1a", 0.2667, 0.9303, 0.0576], ["O", "1a", 0.3027, 0.4547, 0.2145], ["O", "1a", 0.3154, 0.4721, 0.4226], ["O", "1a", 0.341, 0.9889, 0.2471], ["O", "1a", 0.3703, 0.5186, 0.6524], ["O", "1a", 0.3719, 0.0359, 0.4841], ["O", "1a", 0.3926, 0.0515, 0.6811], ["O", "1a", 0.4313, 0.5867, 0.839], ["O", "1a", 0.4313, 0.5964, 0.0491], ["O", "1a", 0.4641, 0.1166, 0.8719], ["O", "1a", 0.4914, 0.6517, 0.278], ["O", "1a", 0.5069, 0.1804, 0.3102], ["O", "1a", 0.5089, 0.1541, 0.1071], ["O", "1a", 0.5478, 0.7137, 0.4604], ["O", "1a", 0.5578, 0.7164, 0.6678], ["O", "1a", 0.5904, 0.2369, 0.4998], ["O", "1a", 0.6092, 0.7824, 0.9245], ["O", "1a", 0.622, 0.29, 0.7359], ["O", "1a", 0.6432, 0.3025, 0.931], ["O", "1a", 0.6873, 0.8239, 0.0937], ["O", "1a", 0.694, 0.8507, 0.2954], ["O", "1a", 0.7117, 0.3768, 0.1145], ["O", "1a", 0.7428, 0.8983, 0.5288], ["O", "1a", 0.7448, 0.4207, 0.3631], ["O", "1a", 0.7743, 0.4232, 0.5575], ["O", "1a", 0.8056, 0.9805, 0.7012], ["O", "1a", 0.8178, 0.9716, 0.9174], ["O", "1a", 0.8447, 0.4831, 0.7504], ["O", "1a", 0.8727, 0.0206, 0.1511], ["O", "1a", 0.8875, 0.5331, 0.9783], ["O", "1a", 0.8936, 0.5542, 0.1806], ["O", "1a", 0.9303, 0.0772, 0.3394], ["O", "1a", 0.9586, 0.098, 0.5412], ["O", "1a", 0.961, 0.6185, 0.3721], ["O", "1a", 0.9943, 0.1523, 0.7807]], "relaxed_in": "r²SCAN", "starting_structure": "a calculated one from the Materials Project", "slab": {"atoms": 234, "thickness_A": 25.8, "surface_cell": {"a": 7.52, "b": 13.61, "gamma": 104.8}}}, "values": {"mean_surface_energy_J_per_m2": null, "ionisation_energy_eV": null, "electron_affinity_eV": null}, "ground_state": {"method": "r²SCAN", "program": "dft", "energy_above_hull_meV_per_atom": 41, "magnetic_order": "ferromagnetic", "kind_of_order_is_decided_in_this_method": false}, "notes_on_the_results": {"notes": ["As cut, the slab has an electric field inside, from a polar cut or from charge that passes between its sides, and it wasn't relaxed. Another termination of this face needn't have one. Such a field tilts a slab's levels, and makes its energy depend on its thickness. So its figures are unreliable, and none is given as a value.", "The remaining notes are on the crystal's structure and ground state.", "The magnetic order is undecided, since the lowest states are too close to rank with confidence."], "on_the_method": {"known_error": "None applies, since it gives no value."}}, "run_times": {"this_property": ["The learned potential PET-OMat, first guess at the structure, which DFT may not use (78 atoms): 40 s on 4 vCPUs (AMD EPYC).", "The learned potential PET-OMat, screening and relaxations of candidate slabs, 9 runs: from 9 s (at most 96 atoms) to 25 min (at most 200 atoms, 12 faces) on 16 vCPUs, summing to 59 min.", "r²SCAN single point, 23 runs (spin-polarised): from 41 s (78 atoms, 6 k-points, cell with vacuum) to 15 min (234 atoms, 6 k-points, cell with vacuum) on 16 vCPUs, summing to 2.3 h.", "r²SCAN single point, 16 runs (spin-polarised): from 6.0 min (78 atoms, 256 k-points) to 71 min (234 atoms, 32 k-points, cell with vacuum) on 32 vCPUs, summing to 8.0 h.", "r²SCAN relaxation in a fixed cell, 7 runs (spin-polarised, cell with vacuum): from 2.3 min (78 atoms, 6 k-points, 11 steps) to 45 min (234 atoms, 6 k-points, 34 steps) on 16 vCPUs, summing to 97 min.", "r²SCAN relaxation in a fixed cell (234 atoms, 15 k-points, spin-polarised, cell with vacuum, 26 steps): 81 min on 32 vCPUs (Intel Xeon).", "r²SCAN single point with band energies, 2 runs (spin-polarised): 41 s (78 atoms, 12 k-points, bands at 1 k-point) and 9.4 min (156 atoms, 16 k-points, bands at 17 k-points, cell with vacuum) on 16 vCPUs (AMD EPYC).", "r²SCAN single point with band energies (156 atoms, 48 k-points, bands at 17 k-points, spin-polarised, cell with vacuum): 22 min on 32 vCPUs (Intel Xeon).", "HSE06 single point with band energies (78 atoms, 6 k-points, bands at 1 k-point, spin-polarised): 1.8 min on 32 vCPUs (AMD EPYC).", "HSE06 single point, 2 runs (78 atoms, spin-polarised, cell with vacuum): 6.8 min (9 k-points) and 13 min (6 k-points) on 16 vCPUs.", "HSE06 single point (156 atoms, 6 k-points, spin-polarised, cell with vacuum): 38 min on 32 vCPUs (Intel Xeon).", "Together these used 420 vCPU-hours.", "These runs were for 9 cuts of its faces together."]}}